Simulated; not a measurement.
{"formula": "Nb5GaP2", "space_group": "I4/mcm", "property": "relaxed structure and formation energy", "method": {"name": "r²SCAN", "program": "dft", "known_error": "On compounds other than oxides and halides in our tests, it missed measured formation enthalpies by 0.06 eV per atom and volumes by 1.6% on average. Its competing phases and elements may have used any of our builds. Put on one zero, their energies agreed within 0.13 meV per atom in nine of ten, but about one magnetic run in fifty ended in another state."}, "notes": ["A learned potential took the relaxation's first steps, and DFT finished it. No distortion of lower symmetry was looked for, except any that an order of spins or orbitals brings, so the crystal may be unstable against one.", "The hull is built from a list of measured and predicted phases of these elements, in the same method. Most of those were relaxed by a learned potential and then loosely by DFT, which in a few left the potential's cell as it was.", "In our tests the cohesive energies of 22 transition metals missed by 0.4 eV per atom on average, and a compound carries its elements' errors in proportion.", "The states at the Fermi level are averaged over about 0.1 eV.", "A label such as Nb1 counts that element's sites, in the structure's order.", "Our list of phases has no other structure of this formula, so none was compared."], "structure": {"cell": {"a": 6.615, "c": 11.676}, "sites": [["Nb", "4c", 0, 0, 0], ["Nb", "16l", 0.1583, 0.6583, 0.144], ["Ga", "4a", 0, 0, 0.25], ["P", "8h", 0.3616, 0.8616, 0]], "relaxed_in": "r²SCAN", "before_relaxation": {"source": "a guess, made by putting other elements into another crystal's structure, and relaxing or resizing it with learned potentials", "space_group": "I4/mcm", "cell": {"a": 6.583, "c": 11.822}, "sites": [["Nb", "4c", 0, 0, 0], ["Nb", "16l", 0.1601, 0.6601, 0.1439], ["Ga", "4a", 0, 0, 0.25], ["P", "8h", 0.3618, 0.8618, 0]]}}, "values": {"formation_energy_eV_per_atom": -0.809, "energy_above_hull_meV_per_atom": 0, "cohesive_energy_eV_per_atom": 6.03, "band_gap_eV": 0.0, "states_at_fermi_level_per_eV_per_atom": 0.49, "unenhanced_sommerfeld_coefficient_mJ_per_K2_per_mol_of_atoms": 1.17, "density_g_per_cm3": 7.75, "volume_Å3_per_atom": 15.96, "magnetic_order": "none", "dimensions_of_bonding": 3, "is_polar": false, "nearest_neighbours_Å": {"Nb–P": 2.54, "Nb–Ga": 2.78}, "neighbours": {"Nb1": "4 P at 2.56 Å, 2 Ga at 2.92 Å and 8 Nb at 3.01 Å", "Nb2": "3 P (1 at 2.54 and 2 at 2.59 Å), 2 Ga at 2.78 Å and 11 Nb at 2.96 to 3.52 Å", "Ga": "10 Nb (8 at 2.78 and 2 at 2.92 Å)", "P": "8 Nb (2 at 2.54, 2 at 2.56 and 4 at 2.59 Å) and 1 P at 2.59 Å"}, "lowest_mixture_of_other_formulas": [{"formula": "Nb7P4", "space_group": "C2/m", "share_of_atoms": 0.688, "formation_energy_eV_per_atom": -0.972, "structure_is_from": "the Materials Project"}, {"formula": "Nb3Ga2", "space_group": "P4/mbm", "share_of_atoms": 0.312, "formation_energy_eV_per_atom": -0.449, "structure_is_from": "the Materials Project"}], "energy_above_that_mixture_meV_per_atom": 0}, "notes_on_the_results": {"notes": ["Through its 4 P, Nb1 shares edges with 8 Nb, and corners with 12 Nb (Nb–P–Nb 132 to 137°). Through its 3 P, Nb2 shares a face with 1 Nb, edges with 4 Nb, and corners with 10 Nb (Nb–P–Nb 87 to 144°). That count leaves out Ga.", "The formation energy is relative to bcc Nb, α-Ga and black P (measured enthalpies usually start from red P or else from white P, which lies higher).", "The relaxed crystal is itself among the listed phases, one built by analogy with a form of Nb₅GaSi₂.", "No lower state came from starting with parallel spins."]}, "run_times": {"relaxation_and_ground_state": ["The learned potential PET-MAD, first guess at the structure, which DFT may not use (16 atoms): 15 s on 4 vCPUs (AMD EPYC).", "r²SCAN single point, 4 runs (16 atoms): from 11 s (147 k-points, light settings) to 23 s (147 k-points, spin-polarised, light settings) on 4 vCPUs (AMD EPYC), summing to 68 s.", "r²SCAN single point (16 atoms, 432 k-points): 9 s on 16 vCPUs (AMD EPYC).", "r²SCAN relaxation (16 atoms, 144 k-points, 5 steps): 10 s on 16 vCPUs (AMD EPYC).", "r²SCAN single point with band energies (16 atoms, 200 k-points, bands at 90 k-points): 16 s on 16 vCPUs (AMD EPYC).", "Together these used 15 vCPU-minutes."]}}